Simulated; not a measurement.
{"formula": "Sr3YMn2O8", "space_group": "Amm2", "property": "magnetic ground state among collinear orders", "method": {"name": "r²SCAN+U (U = 1.7 eV on Mn)", "program": "dft", "known_error": "On oxides and halides with a U in our tests, it told rightly whether a magnet has a net moment or is an antiferromagnet in 158 of 184, missed measured ordered moments by 0.3 μB on average, and gave an order to 10 of 11 that really have none. Its competing phases and elements may have used any of our builds. Put on one zero, their energies agreed within 0.13 meV per atom in nine of ten, but about one magnetic run in fifty ended in another state."}, "notes": ["The moments are spins alone, and a site's is that within a sphere whose radius is about 0.4 of its atom's shortest bond.", "A label such as Mn1 counts that element's sites, in the structure's order.", "The polarisation is averaged over about 0.1 eV."], "caution": "Some of these results are doubtful; see the notes after them.", "values": {"magnetic_order": "ferromagnetic", "kind_of_order_is_decided_in_this_method": false, "net_moment_μB_per_formula_unit": 7.0, "magnetisation_T": 0.45, "site_moments_μB": {"Mn1": 3.03, "Mn2": 3.1, "O3": -0.06}, "spin_polarisation_at_fermi_level_percent": 100, "whole_band_gap_of_the_insulating_spin_eV": 3.29, "list_of_orders": [{"order": "parallel spins", "energy_meV_per_magnetic_atom": 0}, {"order": "spins opposed in none of the Mn1–Mn2 pairs at 3.85 Å and all at 6.65 Å", "energy_meV_per_magnetic_atom": 1.2}, {"order": "spins opposed in 1/4 of the Mn1–Mn2 pairs at 3.85 Å and 1/4 at 6.65 Å", "energy_meV_per_magnetic_atom": 81}, {"order": "spins opposed in half of the Mn1–Mn2 pairs at 3.85 Å and half at 6.65 Å", "energy_meV_per_magnetic_atom": 123}, {"order": "spins opposed in all of the Mn1–Mn2 pairs at 3.85 Å and all at 6.65 Å", "energy_meV_per_magnetic_atom": 315}]}, "structure": {"cell": {"a": 5.442, "b": 5.436, "c": 12.146}, "sites": [["Sr", "2a", 0, 0, 0], ["Sr", "2a", 0, 0, 0.2875], ["Sr", "2b", 0.5, 0, 0.4967], ["Y", "2b", 0.5, 0, 0.7766], ["Mn", "2a", 0, 0, 0.6428], ["Mn", "2b", 0.5, 0, 0.1421], ["O", "2a", 0, 0, 0.4859], ["O", "2a", 0, 0, 0.8031], ["O", "2b", 0.5, 0, 0.3002], ["O", "2b", 0.5, 0, 0.9659], ["O", "8f", 0.2589, 0.2429, 0.6481]], "relaxed_in": "r²SCAN+U (U = 1.7 eV on Mn)", "starting_structure": "a guess, made by putting other elements into another crystal's structure, and relaxing or resizing it with learned potentials"}, "ground_state": {"method": "r²SCAN+U", "program": "dft", "energy_above_hull_meV_per_atom": 26}, "notes_on_the_results": {"notes": ["By their coarse meshes of k-points, the list's energies can be several meV off.", "The magnetic order is undecided, since the lowest states are too close to rank with confidence. One of them has opposed spins and no net moment, and the values are for another. The pairs that O bridges at over 140° are Mn–O–Mn at 3.85 Å (175°).", "This is the lowest state found from ten collinear starts. The list's distances and energies, per Mn, are from rougher runs with fewer k-points, on the structure relaxed from parallel spins. With the full k-points, and relaxed only where that promised a gain, the best other state lies 1.2 meV per Mn higher. The list leaves out further states, from +131 up.", "The electrons with a U may settle in several states, and this is the lowest that a search found in this cell.", "It is a half-metal, with its gap in the minority spin.", "The crystal comes out as a metal with its U, which suits insulators: a U favours moments, and an order of charges or orbitals that would open a gap can be missed."]}}